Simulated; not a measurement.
{"formula": "La2AuZn", "space_group": "Pmma", "property": "orbital make-up of the electronic states", "method": {"name": "r²SCAN, with Löwdin's projections of the states", "program": "our DFT code", "known_error": "In our tests on 61 crystals, our DFT code and VASP agreed within 0.05 eV on a centre and 1 point on a share nine times in ten, but another choice of orbitals often changes a share by 10 to 60% of itself, and typically moves a centre by 0.1 eV, or by 0.3 for an early metal's d and 0.7 for a metal's p."}, "notes": ["Our DFT code projects the states on free atoms' orbitals, made orthogonal by Löwdin's method, and our own script averages over energy, so counts and shares are approximate.", "A shell's centre is the mean energy of the middle 80% of its filled states, over all its element's atoms, and its marks are the means around their 10% and 90% points. Its count includes its share of the bonds, so a formally empty shell has one too.", "In our tests against measurement (in arXiv:1505.05245 and arXiv:2007.11150), r²SCAN put the d states of Zn and Cd 1.6 to 3.2 eV too high.", "Energies are from the Fermi level, and states are counted down to −12 eV, or −17 for La 5d and Zn 3d. A shell may have gaps between its marks, so its centre is a mean and needn't be a level. Weight in a distant band can pull a mark far out, and the centre too.", "Densities of states are of both spins, and are converged to about 5%, except beside narrow peaks and in dips. Those at the Fermi level are averaged over about 0.1 eV, so beside a steep edge they take in its tail.", "The rest of the states lies in shells that aren't named, such as most elements' outer s, or in no orbital, as between the atoms. Most metals' empty p shells aren't projected on, so their neighbours' counts and shares take in part of that weight.", "The d shell of La is wide enough to take in part of the neighbours' states, so its weight in the filled states and at the Fermi level can be too high.", "The f shell of La is empty in the free atom, so its count is mixed in from other states, and its weight in the filled states and at the Fermi level depends much on the projection.", "These states are calculated without spin–orbit coupling, which would split Au 5d."], "caution": "The crystal's structure or ground state is in some doubt; see the notes after the results.", "values": {"filled_shells": {"La 5d": {"electrons_per_atom": 2.4, "centre_eV": -1.96, "lower_mark_eV": -5.1, "upper_mark_eV": -0.3}, "La 4f": {"electrons_per_atom": 0.2, "centre_eV": -1.52, "lower_mark_eV": -4.9, "upper_mark_eV": -0.2}, "Au 5d": {"electrons_per_atom": 9.5, "centre_eV": -4.94, "lower_mark_eV": -5.3, "upper_mark_eV": -4.3}, "Zn 3d": {"electrons_per_atom": 9.9, "centre_eV": -7.17, "lower_mark_eV": -7.2, "upper_mark_eV": -7.1}}, "states_at_the_fermi_level_per_eV_per_atom": 0.78, "mean_states_per_eV_per_atom_in_ranges_from_the_fermi_level": {"−1.5 to 0 eV": 0.72, "−0.3 to 0 eV": 0.67, "0 to 0.3 eV": 0.94, "0 to 1.5 eV": 1.25}, "shares_at_the_fermi_level_percent": {"La 5d": 71, "La 4f": 8, "Au 5d": 3, "Zn 3d": 1, "the rest": 18}, "states_at_the_fermi_level_per_eV_per_atom_of_its_element": {"La 5d": 1.11, "La 4f": 0.12, "Au 5d": 0.09, "Zn 3d": 0.016}}, "structure": {"cell": {"a": 5.302, "b": 3.784, "c": 10.638}, "sites": [["La", "2e", 0.25, 0, 0.1245], ["La", "2e", 0.25, 0, 0.628], ["Au", "2f", 0.25, 0.5, 0.8702], ["Zn", "2f", 0.25, 0.5, 0.3869]], "relaxed_in": "r²SCAN", "starting_structure": "a calculated one from the Alexandria database"}, "ground_state": {"method": "r²SCAN", "program": "our DFT code", "energy_above_hull_meV_per_atom": 24, "magnetic_order": "none"}, "notes_on_the_results": {"notes": ["Within 1.5 eV of the Fermi level the density of states, per eV and atom and averaged over about 0.1 eV, is highest (2.41) at the upper end of that range. Within 1.5 eV of the Fermi level it is lowest (0.38) at the lower end of that range.", "The remaining notes are on the crystal's structure and ground state.", "Learned potentials relaxed some other structures of this formula and put them higher, and DFT didn't calculate them, so one may still be lower."]}, "run_times": {"this_property": ["Our DFT code, r²SCAN single point with density of states (8 atoms, 252 k-points, 1,547-point k-mesh for the density of states): 24 s on 16 vCPUs (AMD EPYC)."]}}